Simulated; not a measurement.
{"formula": "CH3NdO7S", "space_group": "P4_1", "property": "refractive index and optical absorption", "method": {"name": "r²SCAN+rVV10 by independent particles, moved to HSE06's gap, without excitons, local fields, phonons or spin–orbit coupling", "program": "our DFT code"}, "notes": ["The 4f electrons of Nd are held in the core, so every transition from or to them is missing, and the real crystal can absorb light below these onsets.", "The onsets share the error of HSE06's gap. In our tests on 19 crystals other than halides to which it gave over 6 eV, HSE06 missed the measured gap, mostly an edge of absorption, by 0.65 eV on average, and was usually too narrow.", "The remaining notes are on the crystal's structure and ground state.", "Nd is calculated as trivalent, with its 4f electrons held in the core, so their moment and levels are left out. Its PAW file is pslibrary's, regenerated with an added f projector that was set by agreement with VASP.", "The gap in r²SCAN+rVV10 is usually too narrow, but the 4f levels that are left out, above all Pr's and Tb's, can really lie inside a wide gap, and make the real one narrower still."], "values": {"refractive_index_at_long_wavelengths": 1.66, "electronic_permittivity": 2.75, "refractive_index_at_589_nm": 1.67, "refractive_index_at_589_nm_by_polarisation": {"across c": 1.68, "along c": 1.66}, "birefringence_at_long_wavelengths": 0.021, "birefringence_at_589_nm": 0.023, "abbe_number": 67, "onset_of_direct_absorption_at_1_per_μm_eV": 6.67, "onset_above_band_gap_eV": 0.23, "onset_of_direct_absorption_at_10_per_μm_eV": 7.47, "direct_absorption_at_589_nm_per_μm": 0, "efficiency_of_an_ideal_solar_cell_0.5_μm_thick_by_direct_absorption_percent": 0.0}, "structure": {"cell": {"a": 6.878, "c": 11.582}, "sites": [["Nd", "4a", 0.1104, 0.3564, 0], ["H", "4a", 0.008, 0.8398, 0.0435], ["H", "4a", 0.1701, 0.5954, 0.226], ["H", "4a", 0.3731, 0.5363, 0.1799], ["C", "4a", 0.0953, 0.8473, 0.9644], ["S", "4a", 0.2541, 0.3851, 0.6895], ["O", "4a", 0.0124, 0.8536, 0.6765], ["O", "4a", 0.1321, 0.3332, 0.7895], ["O", "4a", 0.1337, 0.4644, 0.5964], ["O", "4a", 0.1401, 0.6936, 0.9124], ["O", "4a", 0.2088, 0.6479, 0.3966], ["O", "4a", 0.2393, 0.5627, 0.1554], ["O", "4a", 0.3989, 0.5355, 0.7238]], "relaxed_in": "r²SCAN+rVV10", "starting_structure": "a measured one from the Crystallography Open Database"}, "ground_state": {"method": "r²SCAN+rVV10", "program": "our DFT code", "energy_above_hull_meV_per_atom": 34, "magnetic_order_without_4f_moments": "none"}, "notes_on_the_results": {"notes": ["Every transition is moved up by 1.37 eV, which makes the least direct gap 6.45 eV, as in HSE06. That is also its band gap, to within 0.02 eV.", "The transition across r²SCAN+rVV10's least direct gap, at M, is forbidden or nearly so: its Kane energy 2|p|²/m is under 0.01 eV. The first transition at that point whose mean Kane energy is 1 eV or more lies 1.52 eV higher.", "Some polarisation reaches 1 per μm at 6.66 eV, and at 6.93 eV all of them do, a spread of 0.27 eV. By axis, it is first reached at 6.66 eV across c and 6.93 eV along c. In between, the strongest absorption falls back to 1.5 per μm, at 6.74 eV.", "Up to 13 eV, the mean ε₂, smoothed by 0.1 eV, has peaks of 1.8 at 8.3 eV and 3.5 at 11.6 eV."], "on_the_method": {"known_error": "We have no test with 4f electrons held in the core, and in our tests on 54 other crystals with direct gaps over 1.2 eV, it missed the refractive index measured below the gap by 3% on average."}}, "run_times": {"this_property": ["Our DFT code, HSE06 single point with band energies (52 atoms, 18 k-points, bands at 4 k-points): 5.1 min on 16 vCPUs (AMD EPYC).", "Our DFT code, r²SCAN+rVV10 single point with independent-particle optics, 2 runs (52 atoms, 36 k-points): 33 s (1 k-point for the optics, 107 empty bands) and 5.0 min (150 empty bands, k·p interpolation between the k-points) on 16 vCPUs (AMD EPYC).", "Together these used 2.8 vCPU-hours."]}}